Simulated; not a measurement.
{"formula": "MgCrP2O7", "space_group": "P-1", "property": "orbital make-up of the electronic states", "method": {"name": "r²SCAN+U (U = 1 eV on Cr), with Löwdin's projections of the states", "program": "our DFT code", "known_error": "In our tests on eleven compounds of Cr to Ni, VASP's U, which acts on other orbitals than our DFT code's, gave the d states 1 to 9 points more of the valence edge, in one made the lowest empty state another band's, and moved the d states' centre up by up to 0.4 eV and the anion's p down by up to 0.6 in the five where those were compared, while another choice of orbitals often changes a share by 10 to 60% of itself."}, "notes": ["Our DFT code projects the states on free atoms' orbitals, made orthogonal by Löwdin's method, and our own script averages over energy, so counts and shares are approximate.", "A shell's centre is the mean energy of the middle 80% of its filled states, over all its element's atoms, and its marks are the means around their 10% and 90% points. Its count includes its share of the bonds, so a formally empty shell has one too.", "What a shell has below the lowest energy that is counted, as in the 2s bands of N, O and F, is left out, so its count can be short.", "Energies are from the valence-band top, and states are counted down to −12 eV. A shell may have gaps between its marks, so its centre is a mean and needn't be a level. Weight in a distant band can pull a mark far out, and the centre too.", "The U lowers the filled states of the shell that it acts on and raises the empty ones, so these figures depend on its size.", "The shares of the highest filled and the lowest empty state are means over any states that are degenerate with them. Those within 0.3 eV can differ, since a flatter band nearby can outweigh that state.", "The rest of the states lies in shells that aren't named, such as most elements' outer s, or in no orbital, as between the atoms. Most metals' empty p shells aren't projected on, so their neighbours' counts and shares take in part of that weight.", "The remaining notes are on the crystal's structure and ground state.", "In our tests on oxides, the gap in r²SCAN with a U missed measured ones by 0.5 eV on average, and was about as often too wide as too narrow.", "r²SCAN+U can choose the wrong magnetic order, or give one to a crystal that really has none."], "caution": "The crystal's structure or ground state is in some doubt; see the notes after the results.", "structure": {"cell": {"a": 5.408, "b": 6.433, "c": 7.436, "alpha": 80.86, "beta": 87.14, "gamma": 71.9}, "sites": [["Mg", "2i", 0.1694, 0.3438, 0.3553], ["Cr", "2i", 0.2206, 0.8404, 0.823], ["P", "2i", 0.2765, 0.8005, 0.3805], ["P", "2i", 0.3171, 0.3139, 0.9094], ["O", "2i", 0.1046, 0.6528, 0.4301], ["O", "2i", 0.1174, 0.0436, 0.3239], ["O", "2i", 0.1464, 0.5436, 0.8257], ["O", "2i", 0.2013, 0.1346, 0.891], ["O", "2i", 0.3984, 0.3105, 0.1046], ["O", "2i", 0.411, 0.7251, 0.195], ["O", "2i", 0.4778, 0.7741, 0.5219]], "relaxed_in": "r²SCAN+U (U = 1 eV on Cr)", "starting_structure": "a calculated one from the Alexandria database"}, "values": {"filled_shells": {"Cr 3d": {"electrons_per_atom": 4.4, "centre_eV": -1.29, "lower_mark_eV": -5.5, "upper_mark_eV": -0.1}, "P 3p": {"electrons_per_atom": 1.0, "centre_eV": -7.31, "lower_mark_eV": -8.9, "upper_mark_eV": -4.5}, "O 2p": {"electrons_per_atom": 4.9, "centre_eV": -5.13, "lower_mark_eV": -8.3, "upper_mark_eV": -2.9}}, "shares_within_0.3_eV_of_the_valence_band_top_percent": {"Cr 3d": 80, "O 2p": 13, "P 3p": 1, "the rest": 7}, "shares_within_0.3_eV_of_the_conduction_band_bottom_percent": {"Cr 3d": 76, "O 2p": 10, "P 3p": 3, "the rest": 11}, "shares_of_the_highest_filled_state_percent": {"Cr 3d": 76, "O 2p": 18, "the rest": 6}, "shares_of_the_lowest_empty_state_percent": {"Cr 3d": 77, "O 2p": 8, "P 3p": 3, "the rest": 12}, "other_spins_edge_below_the_valence_band_top_eV": 2.33, "other_spins_edge_above_the_conduction_band_bottom_eV": 1.25, "top_and_bottom_have_opposite_spins": false}, "ground_state": {"method": "r²SCAN+U", "program": "our DFT code", "energy_above_hull_meV_per_atom": 11, "magnetic_order": "ferromagnetic", "kind_of_order_is_decided_in_this_method": false}, "notes_on_the_results": {"notes": ["The remaining notes are on the crystal's structure and ground state.", "The magnetic order is undecided, since the lowest states are too close to rank with confidence.", "The gap depends on the order: in r²SCAN+U and on the same k-points, another state, with opposed spins and no net moment, has a gap that is 0.18 eV wider.", "The electrons with a U may settle in several states, and this is the lowest that a search found in this cell."]}, "run_times": {"this_property": ["Our DFT code, r²SCAN+U single point with density of states (22 atoms, 80 k-points, 792-point k-mesh for the density of states, spin-polarised): 97 s on 16 vCPUs (AMD EPYC)."]}}